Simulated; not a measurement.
{"formula": "Ca2ThSi8O20", "space_group": "I422", "property": "point defect", "of": {"defect": "Li on Ca's site"}, "method": {"name": "DD-RSH-CAM supercell at one k-point, with the atoms held where r²SCAN left them after a search in PBEsol, and corrected for its size", "program": "VASP 6.6.1, with our DFT code for the band gap and the permittivities, and pydefect 0.10.1 for the correction", "known_error": "Four deep acceptors' levels were 0.4 to 1.2 eV deeper than measured."}, "notes": ["Charges from +1 to −1 were calculated, in a supercell of 124 atoms whose images lie 10.6 Å apart. There, at one mean-value k-point, away from Γ, VASP relaxed nine defect structures with PBEsol, and then, with r²SCAN, the best at each charge that the defect held. A relaxation stops, often at its first step in the second functional, once it is predicted to gain under 4 meV more in the first or 8 meV in the second, and that gain is counted. One that runs out of steps may have up to 50 meV left. The size correction (after Kumagai and Oba) uses a static permittivity of 6.1 to 7.1 by axis.", "Only the nearest neighbours are listed, so longer bonds may be left out.", "The remaining notes are on the crystal's structure and ground state.", "The gap in r²SCAN is typically 20 to 30% too narrow, by our tests."], "caution": "Some of these results are doubtful; see the notes after them.", "values": {"host_band_gap_eV": 9.36, "stable_charges": [0, -1], "further_charges_may_be_stable": true, "transition_levels": [{"charges": "0/-1", "above_valence_band_eV": 3.19, "below_conduction_band_eV": 6.17}]}, "structure": {"cell": {"a": 7.478, "c": 15.041}, "sites": [["Ca", "4c", 0, 0.5, 0], ["Th", "2a", 0, 0, 0], ["Si", "16k", 0.1674, 0.2479, 0.6474], ["O", "8j", 0.2037, 0.7037, 0.25], ["O", "16k", 0.0485, 0.2463, 0.3733], ["O", "16k", 0.106, 0.2569, 0.9193]], "relaxed_in": "r²SCAN", "starting_structure": "a measured one from the Crystallography Open Database"}, "ground_state": {"method": "r²SCAN", "program": "our DFT code", "energy_above_hull_meV_per_atom": 0, "magnetic_order": "none"}, "notes_on_the_results": {"notes": ["VASP then ran DD-RSH-CAM on three of the defect's structures and on the perfect cell, with the atoms held. Those are the states that were stable in r²SCAN or might become so, and the hybrid hasn't tested any other charge. The valence-band top is the perfect cell's highest level, moved by r²SCAN's step from its k-point to the true top, and the gap of 9.4 eV is DD-RSH-CAM's by our DFT code. These values leave out spin–orbit coupling, which hardly changes the ground state's gap. DD-RSH-CAM's share of exact exchange falls from 100% at short range to 38% at long range, which is the inverse of the crystal's electronic permittivity, and is half way between at 0.3 Å. Where a band edge is made of f levels, DD-RSH-CAM's gap can be far too wide. In our tests of CeO₂ and ThO₂, whose f shells are empty, it is 5.0 and 7.3 eV, where HSE06 gives 3.6 and 6.1.", "As the Fermi level rises through the gap, the defect's charge goes from 0 to −1. (0/−1) lies 3.19 eV above the valence-band top and 6.17 eV below the conduction-band bottom. No positive state was found to be stable in the gap (but no starting structure put a second hole into the first one's distortion).", "Counting from the valence-band top, the study from r²SCAN's energies, in HSE06's gap of 6.8 eV, has (0/−1) at 2.08 eV. That puts (0/−1) 4.71 eV below HSE06's conduction-band bottom. That study's energy at a charge of 0 isn't plain r²SCAN's, whose self-interaction tends to spread a carrier. The trapped hole's energy is taken from its orbital, as calculated in the same structure without that carrier.", "At a charge of −1, it has 4 O at 2.17 to 2.27 Å, where Ca had 8 O at 2.33 to 2.71 Å (of which 4 O are now 2.94 to 2.98 Å away). At a charge of 0, with one unpaired electron and 89% of the atoms' spin on one O, it has 4 O at 1.96 to 2.39 Å, where Ca had 8 O at 2.33 to 2.71 Å (of which 4 O are now 2.78 to 3.55 Å away), and lies 0.6 Å off the site.", "At a charge of 0, DD-RSH-CAM leaves a force of 1.3 eV/Å, net of any in the perfect cell, on an atom, so that state might gain up to some tenths of an eV by relaxing. With self-interaction taken out, the study in r²SCAN traps a hole 2.08 eV from the valence-band top, at a charge of 0. Methods can differ by half an eV or more on such a carrier, even on one structure."]}, "run_times": {"this_property": ["Our DFT code, r²SCAN DFPT permittivity and Born charges with their ground state (31 atoms, 3×3×3 k-mesh, further k-points of its own for the field's response): 17 s on 16 vCPUs (AMD EPYC).", "Our DFT code, RPA@r²SCAN dielectric matrix at one q-point with its ground state (31 atoms, 4 k-points, 1,754 empty bands, 150 eV screening cutoff): 3.2 min on 16 vCPUs (Intel Xeon).", "Our DFT code, DD-RSH-CAM single point (31 atoms, 16 k-points): 67 s on 16 vCPUs (Intel Xeon).", "Our DFT code, r²SCAN single point (31 atoms, 3×3×3 k-mesh): 19 s on 4 vCPUs (AMD EPYC).", "Our DFT code, HSE06 single point (31 atoms, 16 k-points): 49 s on 16 vCPUs (AMD EPYC).", "Our DFT code, r²SCAN single point with band energies (31 atoms, 75 k-points, bands at 4 k-points): 32 s on 4 vCPUs (AMD EPYC).", "Our DFT code, r²SCAN DFPT Γ-point phonons, permittivity and Born charges with their ground state (31 atoms, 3×3×3 k-mesh, further k-points of its own for the field's response): 73 s on 16 vCPUs (AMD EPYC).", "pydefect, finite-size charge corrections, 16 runs: 2 to 4 s each on 4 vCPUs, summing to 50 s.", "Its runs, timed or not, include those on the perfect crystal, and the semilocal search for the defect's structures."]}}